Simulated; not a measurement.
{"formula": "C", "crystal": "diamond", "space_group": "Fd-3m", "property": "how much a point defect lowers the lattice thermal conductivity", "of": {"defect": "N on C's site", "site": "8a (0.125, 0.125, 0.125)", "charge": -1, "unpaired_electrons": 0, "guest's_distance_from_that_site_in_r²SCAN_Å": 0.36, "masses_amu": {"N": 14.0, "C": 12.0}, "1e20_per_cm3_as_percent_of_the_atoms": 0.056}, "series": ["Defects on C's site in diamond, at a charge of −1, as scatterers of heat", "N on C's site in diamond, at each charge, as a scatterer of heat", "N on C's site in different crystals, at a charge of −1, as a scatterer of heat"], "method": {"programs": "VASP 6.6.1 for the forces, phono3py 4.13 for three-phonon scattering and the Boltzmann equation, FourPhonon 1.3 for four-phonon scattering, and our own scripts for the sum over the three lowest branches, isotope scattering (by Tamura's formula), relaxations, force constants and T-matrix", "steps": ["The defect's spin and starting structure were taken from a separate search of ours in VASP, among several structures. By that search's energies in r²SCAN, set against HSE06's band edges, this is its stable charge for Fermi levels from 4.6 to 5.3 eV above the valence-band top, in a gap of 5.3 eV.", "It was relaxed in r²SCAN in supercells of 64 and 216 sites, and from r²SCAN's structure in HSE06 and in PBEsol in 64, each at that method's own lattice constants, in a uniform background charge. Since one k-point can distort a defect in the small supercell, r²SCAN relaxed it there with 4 symmetric ones, and the force that one alone then leaves was taken out of the other two methods' relaxations. Its distances and stretching constants are given for the large supercell in r²SCAN, and for the small one in the other two.", "In each of those, force constants were calculated for the guest and its first neighbours, and for any far-moved or spin-bearing atoms and their neighbours, by moves of ±0.02 Å, with symmetry used for equivalent atoms. In r²SCAN's small supercell that was done for the nearest 17 atoms, out to about the second neighbours, and every method takes the outer ones' part from there. HSE06 and PBEsol take the change from the small supercell to the large one from r²SCAN. Further out, to about 7 Å, the change in the force constants comes from the defect's strain and the pure crystal's third-order constants.", "Each phonon's rate of scattering is the T-matrix's, which holds to all orders for one defect in an endless crystal (after Mingo and others, 2010). It's averaged over the defect's orientations, multiplied by the concentration, and added to the phonon's other rates. A rate that is given for a frequency is a weighted mean over the phonons within about 12% of it, each scaled to it as the fourth power (or within about 20% and as the square, for the pure crystal's). So near a sharp resonance it can be far from the rate at that very frequency. Mass and bonds interfere, so their separate parts don't add up to the whole. A resonance here is a frequency at which one scattering channel's phase shift rises through an odd multiple of π/2, where that channel scatters as strongly as it can. It may be sharp or very broad, and is counted only if the shift goes on by at least 0.1π before it falls back. The shifts are found with the crystal's spectrum smoothed over about 0.2% of its highest frequency, so a resonance that needs a sharper feature of that spectrum, such as a flat band's edge, isn't counted. In 200 tests on coarser grids of frequencies and wavevectors, 96% gave the same result within 3%. In the others the lowest resonance moved by up to 60%, or was found on only one grid.", "The pure crystal was relaxed in each method, at 0 K and with no thermal expansion. HSE06's was relaxed in r²SCAN with the hybrid's change in the forces and stress added, as found in a supercell of 64 atoms.", "Its harmonic force constants come from moving each atom by ±0.02 Å, in r²SCAN in a supercell of 216 atoms. HSE06's and PBEsol's are those, plus the method's own difference from r²SCAN in 64 atoms. Each supercell has one k-point, away from Γ, and a cutoff of 420 eV.", "Its third- and fourth-order constants were fitted to the forces in small, randomly shaken supercells, in r²SCAN and in PBEsol. HSE06 has no fit of its own. It takes r²SCAN's, with the third order multiplied by 1.06, the ratio of the two methods' cubic forces in one shaken supercell.", "The conductivity is the lattice's alone, with three-phonon, four-phonon and natural isotope scattering, and is a mean over directions unless one is named. Relaxation times were summed over a mesh of 29,791 wavevectors, except in the three lowest branches, which our own script summed over 6,000 distinct ones that crowd towards Γ. There the three- and four-phonon rates are interpolated, with the three-phonon ones near Γ calculated on meshes two and four times as fine. For longer waves than were calculated, both are taken to fall as the square of the frequency. What the full solution of the Boltzmann equation adds to the relaxation times' result was taken from a mesh of 9,261 wavevectors, and the tunnelling between branches was added."], "known_error": "This method missed our pass mark against measurements at 300 K. For 11 impurities that give few free carriers, r²SCAN's added thermal resistivity is typically off by a factor of 1.6, either way, where the mark was 1.5. The worst three are off by 2.5 to 3, and the conductivity itself typically by 22%. Of 21 pairs of their samples that differ clearly, 15 are in the right order. A twelfth impurity gave no result. It's much worse for dopants that give free carriers. For five in Si, 3C-SiC and GaN, the measured added resistivity is typically four times r²SCAN's, and can be far more, probably because the carriers' own scattering is left out. So these values aren't those of a crystal with that many free carriers. The change in the force constants is cut off beyond the nearest atoms, in every method alike. Against r²SCAN's own forces for a frozen sound wave, on ten dopants, that put the bonds' part of the scattering off by about 10% in the middle of the acoustic band, and by a typical factor of 1.5 (2.7 at worst) at the lowest frequencies tested, either way. Against published calculations of 12 defects, r²SCAN's added resistivity is within 40% for nine. For three shallow dopants it's about two to four times smaller than theirs, which we haven't explained."}, "results": {"r²SCAN": {"mean_conductivity_at_300_K_without_free_carriers_W_per_m_K": {"pure": 2250, "1e17 per cm³": 2240, "1e18 per cm³": 2170, "1e19 per cm³": 1740, "1e20 per cm³": 856, "1e21 per cm³": 330}, "defects_per_cm3_that_lower_it_by": {"a tenth": 3.3e+18, "half": 4.9e+19}, "with_1e20_defects_per_cm3": {"fall_at_300_K_percent": 62, "added_thermal_resistivity_at_300_K_m_K_per_kW": 0.72, "conductivity_at_300_K_with_part_of_the_scattering_W_per_m_K": {"the change of mass alone": 2140, "the change of the bonds alone": 883}, "other_conductivities_W_per_m_K": {"at 200 K": {"pure": 4770, "with_defects": 1700}, "at 400 K": {"pure": 1540, "with_defects": 669}, "at 600 K": {"pure": 964, "with_defects": 527}, "with boundaries that limit free paths to 20 nm, at 300 K": {"pure": 77.9, "with_defects": 66.8}, "with boundaries that limit free paths to 100 nm, at 300 K": {"pure": 314, "with_defects": 198}, "with boundaries that limit free paths to 1000 nm, at 300 K": {"pure": 1220, "with_defects": 461}}, "below_which_half_of_the_heat_is_carried_by_relaxation_times_at_300_K": {"frequency_THz": {"pure": 14}, "free_path_nm": {"pure": 500}}, "mean_scattering_rates_of_phonons_at_300_K_per_ns": {"4 THz": {"by_the_defects": 0.2, "by_their_mass_alone": 0.0012, "by_their_bonds_alone": 0.2, "in_the_pure_crystal": 4.3}, "6 THz": {"by_the_defects": 1.2, "by_their_mass_alone": 0.0063, "by_their_bonds_alone": 1.2, "in_the_pure_crystal": 8.7}, "8 THz": {"by_the_defects": 4.7, "by_their_mass_alone": 0.022, "by_their_bonds_alone": 4.5, "in_the_pure_crystal": 13}, "12 THz": {"by_the_defects": 48, "by_their_mass_alone": 0.14, "by_their_bonds_alone": 41, "in_the_pure_crystal": 19}, "16 THz": {"by_the_defects": 130, "by_their_mass_alone": 0.82, "by_their_bonds_alone": 120, "in_the_pure_crystal": 21}, "24 THz": {"by_the_defects": 68, "by_their_mass_alone": 2.8, "by_their_bonds_alone": 62, "in_the_pure_crystal": 40}}}, "lowest_resonance": {"frequency_THz": 15}, "the_guest's_neighbours": [{"to": "3 C", "distance_Å": 1.44, "stretching_constant_eV_per_Å2": 18.6}, {"to": "1 C", "distance_Å": 2.19, "stretching_constant_eV_per_Å2": 10.7}], "C's_neighbours_in_the_pure_crystal": [{"to": "4 C", "distance_Å": 1.54, "stretching_constant_eV_per_Å2": 13.8}], "principal_stiffnesses_against_moving_that_atom_alone_eV_per_Å2": {"N": [24.6, 53.3, 53.3], "C in the pure crystal": [46.2, 46.2, 46.2]}}, "HSE06": {"mean_conductivity_at_300_K_without_free_carriers_W_per_m_K": {"pure": 2510, "1e17 per cm³": 2500, "1e18 per cm³": 2420, "1e19 per cm³": 1930, "1e20 per cm³": 949, "1e21 per cm³": 364}, "defects_per_cm3_that_lower_it_by": {"a tenth": 3.2e+18, "half": 4.8e+19}, "with_1e20_defects_per_cm3": {"fall_at_300_K_percent": 62, "added_thermal_resistivity_at_300_K_m_K_per_kW": 0.66, "conductivity_at_300_K_with_part_of_the_scattering_W_per_m_K": {"the change of mass alone": 2400, "the change of the bonds alone": 977}, "other_conductivities_W_per_m_K": {"at 200 K": {"pure": 5440, "with_defects": 1890}, "at 400 K": {"pure": 1700, "with_defects": 734}, "at 600 K": {"pure": 1060, "with_defects": 578}, "with boundaries that limit free paths to 20 nm, at 300 K": {"pure": 79.3, "with_defects": 68.1}, "with boundaries that limit free paths to 100 nm, at 300 K": {"pure": 323, "with_defects": 203}, "with boundaries that limit free paths to 1000 nm, at 300 K": {"pure": 1300, "with_defects": 481}}, "below_which_half_of_the_heat_is_carried_by_relaxation_times_at_300_K": {"frequency_THz": {"pure": 14}, "free_path_nm": {"pure": 580}}, "mean_scattering_rates_of_phonons_at_300_K_per_ns": {"4 THz": {"by_the_defects": 0.21, "by_their_mass_alone": 0.0011, "by_their_bonds_alone": 0.21, "in_the_pure_crystal": 3.3}, "6 THz": {"by_the_defects": 1.2, "by_their_mass_alone": 0.006, "by_their_bonds_alone": 1.2, "in_the_pure_crystal": 6.9}, "8 THz": {"by_the_defects": 4.8, "by_their_mass_alone": 0.021, "by_their_bonds_alone": 4.6, "in_the_pure_crystal": 11}, "12 THz": {"by_the_defects": 50, "by_their_mass_alone": 0.14, "by_their_bonds_alone": 43, "in_the_pure_crystal": 17}, "16 THz": {"by_the_defects": 130, "by_their_mass_alone": 0.76, "by_their_bonds_alone": 130, "in_the_pure_crystal": 19}, "24 THz": {"by_the_defects": 68, "by_their_mass_alone": 2.7, "by_their_bonds_alone": 63, "in_the_pure_crystal": 38}}}, "lowest_resonance": {"frequency_THz": 15}, "the_guest's_neighbours": [{"to": "3 C", "distance_Å": 1.43, "stretching_constant_eV_per_Å2": 20.9}, {"to": "1 C"}], "C's_neighbours_in_the_pure_crystal": [{"to": "4 C", "distance_Å": 1.53, "stretching_constant_eV_per_Å2": 15.6}], "principal_stiffnesses_against_moving_that_atom_alone_eV_per_Å2": {"N": [25.3, 57.8, 57.8], "C in the pure crystal": [48.9, 48.9, 48.9]}}, "PBEsol": {"mean_conductivity_at_300_K_without_free_carriers_W_per_m_K": {"pure": 2220, "1e17 per cm³": 2210, "1e18 per cm³": 2150, "1e19 per cm³": 1740, "1e20 per cm³": 869, "1e21 per cm³": 331}, "defects_per_cm3_that_lower_it_by": {"a tenth": 3.6e+18, "half": 5.2e+19}, "with_1e20_defects_per_cm3": {"fall_at_300_K_percent": 61, "added_thermal_resistivity_at_300_K_m_K_per_kW": 0.7, "conductivity_at_300_K_with_part_of_the_scattering_W_per_m_K": {"the change of mass alone": 2120, "the change of the bonds alone": 896}, "other_conductivities_W_per_m_K": {"at 200 K": {"pure": 4770, "with_defects": 1720}, "at 400 K": {"pure": 1510, "with_defects": 677}, "at 600 K": {"pure": 934, "with_defects": 528}, "with boundaries that limit free paths to 20 nm, at 300 K": {"pure": 79.5, "with_defects": 68.4}, "with boundaries that limit free paths to 100 nm, at 300 K": {"pure": 319, "with_defects": 202}, "with boundaries that limit free paths to 1000 nm, at 300 K": {"pure": 1210, "with_defects": 469}}, "below_which_half_of_the_heat_is_carried_by_relaxation_times_at_300_K": {"frequency_THz": {"pure": 14}, "free_path_nm": {"pure": 490}}, "mean_scattering_rates_of_phonons_at_300_K_per_ns": {"4 THz": {"by_the_defects": 0.22, "by_their_mass_alone": 0.0013, "by_their_bonds_alone": 0.21, "in_the_pure_crystal": 4.1}, "6 THz": {"by_the_defects": 1.3, "by_their_mass_alone": 0.0067, "by_their_bonds_alone": 1.2, "in_the_pure_crystal": 8.2}, "8 THz": {"by_the_defects": 5.1, "by_their_mass_alone": 0.023, "by_their_bonds_alone": 4.8, "in_the_pure_crystal": 13}, "12 THz": {"by_the_defects": 54, "by_their_mass_alone": 0.16, "by_their_bonds_alone": 45, "in_the_pure_crystal": 19}, "16 THz": {"by_the_defects": 110, "by_their_mass_alone": 0.94, "by_their_bonds_alone": 110, "in_the_pure_crystal": 22}, "24 THz": {"by_the_defects": 68, "by_their_mass_alone": 2.6, "by_their_bonds_alone": 62, "in_the_pure_crystal": 42}}}, "lowest_resonance": {"frequency_THz": 14}, "the_guest's_neighbours": [{"to": "3 C", "distance_Å": 1.44, "stretching_constant_eV_per_Å2": 18.3}, {"to": "1 C"}], "C's_neighbours_in_the_pure_crystal": [{"to": "4 C", "distance_Å": 1.54, "stretching_constant_eV_per_Å2": 14.2}], "principal_stiffnesses_against_moving_that_atom_alone_eV_per_Å2": {"N": [22.4, 52.6, 52.6], "C in the pure crystal": [45.1, 45.1, 45.1]}}}, "structure": {"host": {"cell_in_Å": {"r²SCAN": {"a": 3.561}, "HSE06": {"a": 3.543}, "PBEsol": {"a": 3.555}}, "sites_in_r²SCAN": [["C", "8a", 0.125, 0.125, 0.125]], "origin_choice": 2, "starting_structure": "a measured one from the Crystallography Open Database"}, "the_guest's_place_in_r²SCAN_as_fractions_of_the_cell": [0.183, 0.067, 0.067], "nearby_atoms_in_r²SCAN_in_Å_from_the_guest_with_x_along_a_and_y_in_the_plane_of_a_and_b": [["N", 0.0, 0.0, 0.0], ["C", 0.71, -0.71, 1.03], ["C", 0.71, 1.03, -0.71], ["C", -1.03, -0.71, -0.71], ["C", -1.26, 1.26, 1.26], ["C", -0.2, -1.61, -1.61], ["C", 1.61, 0.2, -1.61], ["C", 1.61, -1.61, 0.2], ["C", -1.96, -1.56, 0.21], ["C", 1.56, 1.96, 0.21], ["C", -0.21, 1.96, -1.56], ["C", -1.96, 0.21, -1.56], ["C", -0.21, -1.56, 1.96], ["C", 1.56, 0.21, 1.96], ["C", 2.49, -0.7, -0.7], ["C", 0.7, -2.49, -0.7], ["C", 0.7, -0.7, -2.49]]}, "notes": {"on all the methods": ["These values are for this defect alone, spread at random, with no clusters or precipitates. The higher concentrations may be far more than the crystal can dissolve.", "A charged defect comes with free carriers or with other defects that balance its charge, and their own scattering is left out, as is any heat that carriers conduct. For a shallow dopant, the free carriers can scatter more than the dopant does.", "Spin–orbit coupling is left out.", "In r²SCAN, the added resistivity at 1e20 per cm³ changes by 0.69% without the finest mesh of wavevectors, by relaxation times, and by 0.11% if the second neighbours' own force constants come from the strain alone.", "In the small supercell, one k-point leaves a force of up to 0.29 eV/Å in r²SCAN on the structure that was relaxed with several. So the defect feels its periodic images strongly there, and the other methods' differences from r²SCAN are less sure.", "The pure crystal's own force constants and scattering rates were calculated once beforehand, in 65 core-hours, which the runs below leave out.", "VASP prints its BRMIX warning once in a charged cell's first, rough run, since that starts from neutral atoms' density. That one is harmless."]}, "run_times": ["r²SCAN relaxation in VASP (64 atoms): 131 s on 32 vCPUs (AMD EPYC).", "r²SCAN relaxation in VASP, 2 runs (64 to 216 atoms): 24 to 354 s each on 16 vCPUs (AMD EPYC, Intel Xeon).", "r²SCAN force constants in VASP, 3 runs (64 to 216 atoms): 567 to 1,868 s each on 16 vCPUs (AMD EPYC, Intel Xeon).", "the change in the force constants, and the supercell's stability, 4 runs: 1 to 2 s each on 4 vCPUs (AMD EPYC, Intel Xeon).", "the T-matrix, and the Boltzmann equation in phono3py, 3 runs: 278 to 424 s each on 16 vCPUs (AMD EPYC, Intel Xeon).", "the scattering's phase shifts, for any resonances, 3 runs: 92 to 102 s each on 16 vCPUs (Intel Xeon).", "HSE06 relaxation in VASP (64 atoms): 131 s on 16 vCPUs (Intel Xeon).", "HSE06 force constants in VASP (64 atoms): 719 s on 16 vCPUs (AMD EPYC).", "PBEsol relaxation in VASP (64 atoms): 30 s on 16 vCPUs (AMD EPYC).", "PBEsol force constants in VASP (64 atoms): 167 s on 16 vCPUs (AMD EPYC)."]}